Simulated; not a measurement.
{"material": "amorphous SiO₂/largely crystalline HfO₂ with an oxide layer of 75% Na and 25% Mo", "family": "dipole layers between amorphous silica and largely crystalline hafnia", "design": {"dopant": "Na", "codopant": "Mo", "share": 25}, "added_cations_1e14_per_cm2": {"Mo": 1.81, "Na": 5.44}, "method": "Learned potentials made this structure. NEP89 quenched the two films, and PET-MAD relaxed them, and then, with every mass set to 25 u, melted the middle of the stack at 5000 K, held it at 3200 K for 4.5 ps, cooled it to 1400 K in 9 ps and then to 100 K, and relaxed it. r²SCAN at 500 eV (PAW, Γ point, dipole correction) then relaxed it for up to 12 steps, towards 0.12 eV/Å. Atoms tagged 0 stayed where the potentials put them, and those tagged 2 moved as one body. The undoped stacks' and crystalline oxides' values were calculated beforehand in the DFT code, with the same PAW files. A threshold shift is the vacuum step of a blank, which is the same stack with a layer of HfO₂, less this stack's.", "check_against_measurements": "This method missed its check: for six elements, differences between mean shifts were 0.32 V off, where 0.25 was allowed and predicting no change gives 0.44. That supports a large change's direction, and not its size. The other quantities are unchecked. No measured shift was compared for Mo. No measured shift was compared for Na.", "limits": "There is no silicon channel, gate metal or fixed charge, and the layer was put at the interface by hand. The potentials have no explicit long-range electrostatics. PET-MAD's energies favour large dipoles more than r²SCAN's do, so it probably exaggerates differences between layers. The slab's free faces can set its gap. The melt's height is fixed by an assumed volume for each oxide, which the added thickness mostly repeats.", "note": "This is one small glass. Its step scatters from glass to glass by 0.6 to 1.2 V, depending on the layer, so only the mean of many is a prediction. A state's shares are as the DFT code divides it among the atoms, and another division would give other shares.", "zero_of_the_shifts": "The blank only adds HfO₂ to HfO₂, which should shift nothing, yet its vacuum step lies 0.26 ± 0.05 V from that of the stack with no layer, for an unknown cause. So the zero of these shifts is unsure by about that much, and those from the blank were mostly more negative than the measured ones.", "threshold_shift_of_all_cells_V": {"mean": -1.388, "standard_error": 0.07, "cells": 127, "mean_from_the_stack_with_no_layer": -1.122}, "r2SCAN": {"vacuum_step_hafnia_less_silica_eV": 0.688, "slab_gap_eV": 3.098, "highest_filled_state_shares": {"O": 0.95, "Si": 0.0, "Hf": 0.04, "Mo": 0.0, "Na": 0.0}, "lowest_empty_state_shares": {"O": 0.41, "Si": 0.0, "Hf": 0.05, "Mo": 0.54, "Na": 0.01}, "threshold_shift_V": -1.686, "largest_force_left_eV_per_angstrom": 0.101, "dopants": {"Mo": {"effective_coordination_number": 3.83, "oxygen_bond_angstrom": 1.774, "share_of_its_oxygens_on_Si": 0.0, "share_of_its_oxygens_on_Hf": 0.62}, "Na": {"effective_coordination_number": 4.2, "oxygen_bond_angstrom": 2.365, "share_of_its_oxygens_on_Si": 0.37, "share_of_its_oxygens_on_Hf": 0.59}}, "Si_O_Si_bridges": 46, "oxygens_on_one_Si": 4, "O_O_bonds": 0}, "structure_from_the_learned_potentials": {"cell_angstrom": [10.5, 10.5, 29.0], "elements": "O O Si Si Si Si O Si O O O Si O O O O O O O O Si Si Si Si O O O O O O O Si O O O O O O Si O Si O O O Si Si Si Si O O Si Si Si O O O Si O O O O O O Si Si Si O O O O O O Hf O O O Hf O Hf O O Hf Hf O Hf O O O O Hf O Hf Hf O O O O O O O O O O O O O O O O Hf O O Hf Hf O Hf O O O O Hf Hf Hf O Hf Hf Hf Hf O O O O O O Hf O O O O Hf Hf O O Hf O Mo O O Na Na O Na O O Mo O Na Na O Na O", "tags": "01000011111001110101001001000010001001101101101111101111101100010011000011211122222122212221112211222121211111121222211212121221121122211211212111111111111111111", "positions_angstrom": [[1.488, 1.186, 7.088], [3.581, 1.384, 10.078], [5.208, 3.607, 6.432], [2.001, 6.512, 8.653], [0.108, 1.765, 7.783], [2.524, 10.424, 6.862], [0.143, 3.618, 11.285], [7.91, 0.951, 12.24], [3.26, 3.269, 11.79], [3.799, 0.831, 12.786], [6.996, 2.291, 12.212], [10.142, 4.735, 8.083], [2.964, 9.984, 8.381], [9.531, 8.687, 10.738], [4.734, 9.582, 10.288], [7.666, 0.216, 13.686], [0.076, 7.246, 5.289], [9.861, 8.066, 13.425], [6.92, 10.474, 6.301], [6.844, 8.1, 10.561], [5.449, 0.636, 6.635], [6.545, 5.991, 6.574], [4.064, 4.638, 11.603], [3.738, 6.014, 6.297], [5.057, 3.62, 8.049], [6.596, 3.814, 10.095], [7.717, 6.801, 5.818], [5.443, 2.107, 5.956], [2.614, 6.814, 5.465], [1.752, 9.341, 5.931], [2.358, 7.244, 9.995], [5.653, 4.68, 9.112], [9.348, 0.839, 7.274], [1.266, 7.563, 7.657], [5.941, 9.16, 12.753], [9.539, 5.99, 7.262], [3.376, 6.123, 7.882], [4.282, 7.623, 11.738], [9.556, 4.803, 11.002], [9.103, 8.836, 6.404], [5.482, 8.635, 11.341], [0.102, 1.634, 9.428], [10.342, 3.314, 7.302], [9.464, 1.381, 11.968], [6.839, 3.808, 11.697], [9.23, 7.217, 6.218], [3.135, 1.632, 11.654], [6.511, 9.595, 14.194], [4.442, 5.154, 10.107], [9.207, 4.602, 9.413], [0.14, 2.022, 11.05], [4.172, 0.146, 9.26], [2.752, 7.178, 11.566], [8.208, 4.643, 11.89], [10.202, 6.244, 11.338], [1.47, 8.077, 12.053], [10.3, 7.751, 11.946], [7.96, 9.428, 8.498], [1.493, 1.327, 11.567], [7.607, 0.028, 10.926], [6.523, 4.466, 6.006], [3.907, 4.44, 5.87], [3.986, 0.092, 6.115], [8.024, 9.168, 10.136], [1.427, 7.761, 6.041], [8.323, 10.082, 7.072], [5.518, 4.536, 12.392], [2.902, 5.667, 12.161], [5.176, 6.732, 6.107], [1.083, 5.178, 8.693], [6.45, 5.825, 8.225], [5.37, 0.556, 8.254], [8.22, 8.076, 16.709], [0.988, 0.765, 17.619], [7.558, 4.329, 21.889], [0.839, 8.942, 19.176], [2.561, 6.001, 16.54], [9.373, 5.8, 20.03], [7.559, 8.11, 23.268], [0.564, 6.863, 21.686], [4.059, 4.335, 21.898], [5.809, 5.446, 22.172], [4.057, 8.113, 23.273], [9.08, 0.131, 20.012], [5.809, 0.201, 22.18], [0.559, 4.334, 21.898], [9.308, 1.564, 23.66], [5.48, 2.804, 18.837], [2.308, 1.569, 23.668], [4.059, 2.865, 23.292], [5.809, 1.566, 23.658], [0.574, 8.076, 15.165], [7.52, 6.462, 19.447], [9.669, 9.223, 16.116], [2.309, 9.261, 23.704], [2.309, 4.013, 23.711], [3.726, 8.224, 18.232], [1.916, 9.478, 15.56], [9.305, 4.009, 23.71], [0.562, 9.588, 21.888], [4.051, 1.616, 21.705], [1.661, 6.447, 14.82], [2.307, 6.819, 23.651], [6.492, 6.99, 17.439], [7.557, 1.611, 21.703], [6.126, 8.052, 19.844], [10.359, 2.612, 19.116], [1.281, 7.547, 17.175], [8.687, 7.992, 18.756], [4.009, 1.265, 19.271], [7.428, 4.686, 18.283], [4.047, 6.864, 21.687], [0.439, 0.791, 19.55], [0.561, 8.111, 23.273], [5.811, 9.257, 23.7], [2.309, 0.207, 22.186], [7.559, 9.584, 21.882], [4.102, 5.445, 18.117], [10.17, 4.602, 13.887], [4.057, 9.588, 21.888], [1.208, 3.345, 17.753], [0.559, 2.864, 23.292], [5.157, 8.593, 16.749], [9.31, 6.814, 23.64], [0.569, 6.911, 19.334], [9.309, 5.445, 22.172], [2.308, 5.451, 22.177], [4.25, 6.906, 19.622], [5.802, 0.318, 20.022], [5.812, 4.011, 23.71], [2.773, 2.721, 18.772], [3.878, 0.112, 17.625], [5.807, 6.817, 23.638], [0.56, 1.616, 21.705], [7.559, 2.862, 23.288], [2.352, 6.31, 20.054], [2.39, 0.33, 20.075], [9.308, 9.254, 23.698], [9.399, 6.47, 16.009], [7.308, 9.641, 19.468], [9.31, 0.201, 22.181], [2.291, 4.058, 16.124], [7.557, 6.858, 21.684], [2.056, 9.5, 17.601], [5.491, 4.003, 16.349], [5.643, 4.351, 18.001], [9.928, 3.334, 16.37], [6.975, 9.622, 17.511], [3.462, 0.625, 14.945], [8.213, 2.953, 19.821], [7.064, 8.286, 15.015], [1.869, 4.375, 13.834], [1.042, 5.282, 18.095], [4.203, 7.113, 15.849], [9.305, 4.707, 15.362], [5.349, 10.024, 15.219], [1.268, 9.741, 10.139], [5.875, 5.873, 14.85], [7.674, 4.427, 14.923], [9.723, 0.933, 16.089], [5.744, 5.501, 20.041]]}, "structure_after_r2SCAN": {"cell_angstrom": [10.5, 10.5, 29.0], "elements": "O O Si Si Si Si O Si O O O Si O O O O O O O O Si Si Si Si O O O O O O O Si O O O O O O Si O Si O O O Si Si Si Si O O Si Si Si O O O Si O O O O O O Si Si Si O O O O O O Hf O O O Hf O Hf O O Hf Hf O Hf O O O O Hf O Hf Hf O O O O O O O O O O O O O O O O Hf O O Hf Hf O Hf O O O O Hf Hf Hf O Hf Hf Hf Hf O O O O O O Hf O O O O Hf Hf O O Hf O Mo O O Na Na O Na O O Mo O Na Na O Na O", "tags": "01000011111001110101001001000010001001101101101111101111101100010011000011211122222122212221112211222121211111121222211212121221121122211211212111111111111111111", "positions_angstrom": [[1.488, 1.186, 7.088], [3.58, 1.401, 10.04], [5.208, 3.607, 6.432], [2.001, 6.512, 8.653], [0.108, 1.765, 7.783], [2.524, 10.424, 6.862], [0.175, 3.67, 11.246], [7.943, 1.018, 12.174], [3.294, 3.298, 11.736], [3.862, 0.861, 12.721], [7.024, 2.348, 12.171], [10.142, 4.735, 8.083], [2.964, 9.984, 8.381], [9.553, 8.732, 10.675], [4.716, 9.557, 10.254], [7.714, 0.298, 13.608], [0.076, 7.246, 5.289], [9.834, 8.158, 13.338], [6.92, 10.474, 6.301], [6.86, 8.137, 10.573], [5.449, 0.636, 6.635], [6.545, 5.991, 6.574], [4.08, 4.674, 11.586], [3.738, 6.014, 6.297], [5.057, 3.62, 8.049], [6.603, 3.825, 10.081], [7.717, 6.801, 5.818], [5.443, 2.107, 5.956], [2.614, 6.814, 5.465], [1.752, 9.341, 5.931], [2.389, 7.237, 9.988], [5.653, 4.68, 9.112], [9.348, 0.839, 7.274], [1.266, 7.563, 7.657], [5.93, 9.293, 12.693], [9.539, 5.99, 7.262], [3.376, 6.123, 7.882], [4.305, 7.631, 11.742], [9.579, 4.852, 10.986], [9.103, 8.836, 6.404], [5.484, 8.661, 11.332], [0.123, 1.651, 9.416], [10.342, 3.314, 7.302], [9.495, 1.441, 11.918], [6.853, 3.865, 11.684], [9.23, 7.217, 6.218], [3.163, 1.669, 11.621], [6.526, 9.74, 14.117], [4.447, 5.178, 10.084], [9.204, 4.612, 9.402], [0.18, 2.075, 11.027], [4.172, 0.146, 9.26], [2.764, 7.208, 11.569], [8.216, 4.711, 11.844], [10.224, 6.308, 11.24], [1.48, 8.129, 12.004], [10.31, 7.799, 11.892], [7.96, 9.428, 8.498], [1.523, 1.379, 11.554], [7.637, 0.095, 10.862], [6.523, 4.466, 6.006], [3.907, 4.44, 5.87], [3.986, 0.092, 6.115], [8.036, 9.2, 10.131], [1.427, 7.761, 6.041], [8.323, 10.082, 7.072], [5.533, 4.591, 12.361], [2.906, 5.687, 12.131], [5.176, 6.732, 6.107], [1.083, 5.178, 8.693], [6.45, 5.825, 8.225], [5.37, 0.556, 8.254], [8.277, 8.324, 16.589], [1.052, 1.051, 17.45], [7.61, 4.615, 21.707], [0.866, 9.212, 18.999], [2.623, 6.257, 16.41], [9.425, 6.059, 19.856], [7.611, 8.396, 23.086], [0.615, 7.149, 21.504], [4.11, 4.621, 21.716], [5.861, 5.732, 21.99], [4.109, 8.399, 23.092], [9.132, 0.407, 19.823], [5.861, 0.488, 21.998], [0.61, 4.62, 21.716], [9.36, 1.85, 23.478], [5.523, 3.061, 18.636], [2.359, 1.855, 23.486], [4.11, 3.151, 23.11], [5.861, 1.852, 23.476], [0.64, 8.315, 15.051], [7.57, 6.716, 19.292], [9.687, 9.471, 15.92], [2.361, 9.547, 23.523], [2.36, 4.3, 23.529], [3.726, 8.462, 18.074], [1.951, 9.739, 15.407], [9.357, 4.295, 23.528], [0.613, 9.874, 21.706], [4.103, 1.902, 21.523], [1.734, 6.694, 14.67], [2.359, 7.105, 23.469], [6.541, 7.224, 17.312], [7.609, 1.897, 21.521], [6.162, 8.326, 19.662], [10.372, 2.881, 18.926], [1.3, 7.809, 17.011], [8.748, 8.246, 18.607], [4.065, 1.542, 19.12], [7.494, 4.934, 18.126], [4.098, 7.15, 21.506], [0.488, 1.082, 19.392], [0.612, 8.397, 23.091], [5.862, 9.543, 23.518], [2.36, 0.493, 22.004], [7.61, 9.87, 21.7], [4.144, 5.699, 17.96], [10.2, 4.904, 13.71], [4.109, 9.874, 21.706], [1.254, 3.606, 17.61], [0.61, 3.15, 23.11], [5.198, 8.845, 16.662], [9.362, 7.1, 23.458], [0.599, 7.176, 19.175], [9.36, 5.731, 21.99], [2.36, 5.737, 21.995], [4.288, 7.16, 19.458], [5.86, 0.595, 19.835], [5.864, 4.297, 23.529], [2.802, 2.988, 18.644], [3.932, 0.359, 17.473], [5.859, 7.103, 23.456], [0.612, 1.902, 21.523], [7.61, 3.148, 23.106], [2.392, 6.575, 19.869], [2.445, 0.582, 19.887], [9.359, 9.54, 23.516], [9.418, 6.68, 15.899], [7.365, 9.908, 19.322], [9.362, 0.487, 21.999], [2.372, 4.31, 15.994], [7.609, 7.144, 21.502], [2.094, 9.774, 17.462], [5.549, 4.309, 16.178], [5.703, 4.629, 17.84], [10.01, 3.565, 16.164], [7.042, 9.872, 17.356], [3.534, 0.874, 14.909], [8.219, 3.192, 19.628], [7.068, 8.43, 14.911], [1.865, 4.538, 13.827], [1.074, 5.548, 17.921], [4.256, 7.385, 15.718], [9.346, 4.947, 15.203], [5.4, 10.251, 15.126], [1.295, 9.797, 10.189], [6.008, 6.184, 14.83], [7.725, 4.63, 14.749], [9.734, 1.191, 16.026], [5.789, 5.753, 19.854]]}, "run_times": ["melt and quench of 2 cells with the learned potential PET-MAD, 64 runs (161 atoms): 1,928 to 7,036 s each on 4 vCPUs (AMD EPYC, Intel Xeon).", "r²SCAN relaxation, 127 runs (161 atoms): 103 to 718 s each on 16 vCPUs (AMD EPYC, Intel Xeon).", "HSE06 single point, 4 runs (161 atoms): 745 to 790 s each on 16 vCPUs (AMD EPYC, Intel Xeon)."]}